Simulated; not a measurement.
{"formula": "Re2C", "space_group": "P6_3/mmc", "property": "relaxed structure and ground state", "method": {"name": "r²SCAN+D4", "program": "dft", "in_general": "The crystal is relaxed with density functional theory in a plane-wave PAW code, using r²SCAN+D4, with spin. That is r²SCAN, a meta-GGA functional, with the D4 correction for dispersion forces. DFT starts from a learned potential's guess (PET-MAD or PET-OMat) where that lies near the starting structure, and from the starting structure too where the guess goes far. A few collinear magnetic orders are tried wherever a moment survives, and the relaxation keeps the starting symmetry unless such an order lowers it. All this is at 0 K, for perfectly ordered crystals, without zero-point energy, spin–orbit coupling or a Hubbard U. D4 adds an attraction between pairs of atoms, whose strength goes by their elements, their numbers of neighbours and their estimated charges, and a term for triples. For many elements the pairs' strength can change abruptly with the number of neighbours, which put steps of up to 40 meV per atom in the energies of their measured crystals as we scaled the cells. Such steps turned up with Be, Na, Mg, K, Ca, Cr, Mn, Fe, Co, Ni, Rb, Sr, Tc, Ru, Pd, In, Sn, Cs, Ba, Eu, Re, Os, Tl and Pb, though seldom with some of them. Smaller ones, of up to about 7 meV per atom, also turned up with some of the other elements, most often Mo and W."}, "notes": ["The dispersion term of r²SCAN+D4 can change abruptly with an atom's number of neighbours. As we scaled measured crystals' cells, this put steps of up to 10 meV per atom in the energies of some with Re. We didn't check this crystal or its elements' references for such a step. One could make its cell and energy wrong."], "structure": {"cell": {"a": 2.841, "c": 9.835}, "sites": [["Re", "4f", "1/3", "2/3", 0.6083], ["C", "2c", "1/3", "2/3", 0.25]], "relaxed_in": "r²SCAN+D4", "starting_structure": "a calculated one from the Materials Project", "before_relaxation": {"space_group": "P6_3/mmc", "cell": {"a": 2.856, "c": 9.863}, "sites": [["Re", "4f", "1/3", "2/3", 0.6083], ["C", "2c", "1/3", "2/3", 0.25]]}}, "values": {"volume_Å3_per_atom": 11.46, "density_g_per_cm3": 18.57, "formation_energy_eV_per_atom": -0.095, "band_gap_eV": 0.0, "magnetic_order": "none"}, "notes_on_the_results": {"notes": ["Relaxed Re₂C: space group P6_3/mmc, 6 atoms in the primitive cell, 11.46 Å³ per atom, 18.57 g/cm³", "Neighbours: Re has 3 C at 2.15 Å and 10 Re (3 at 2.69, 1 at 2.79 and 6 at 2.84 Å). C has 6 Re at 2.15 Å [CRe₆ trigonal prism].", "Formation energy: −0.095 eV per atom, from hcp Re (space group P6_3/mmc) and graphite (space group P6_3/mmc).", "Magnetism: no moments. No lower state came from starting with parallel spins.", "Band gap (r²SCAN+D4): none, so it is a metal. The density of states at the Fermi level, averaged over about 0.1 eV, is 0.24 per eV per atom."]}, "run_times": {"this_calculation": ["r²SCAN+D4 single point, 5 runs (6 atoms): from 4 s (192 k-points, spin-polarised) to 8 s (1,445 k-points) on 4 vCPUs (AMD EPYC), summing to 29 s.", "r²SCAN+D4 relaxation, 2 runs (6 atoms): 10 s (1,445 k-points, 5 steps) and 11 s (676 k-points, 6 steps) on 4 vCPUs (AMD EPYC).", "r²SCAN+D4 single point with band energies (6 atoms, 784 k-points, bands at 248 k-points): 6 s on 4 vCPUs (AMD EPYC).", "Together these used 3.7 vCPU-minutes."]}}